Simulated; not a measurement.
{"formula": "Ba5PdAu2O", "space_group": "Cmc2_1", "property": "orbital make-up of the electronic states", "method": {"name": "r²SCAN, with Löwdin's projections of the states", "program": "our DFT code", "known_error": "In our tests on 61 crystals, our DFT code and VASP agreed within 0.05 eV on a centre and 1 point on a share nine times in ten, but another choice of orbitals often changes a share by 10 to 60% of itself, and typically moves a centre by 0.1 eV, or by 0.3 for an early metal's d and 0.7 for a metal's p."}, "notes": ["Our DFT code projects the states on free atoms' orbitals, made orthogonal by Löwdin's method, and our own script averages over energy, so counts and shares are approximate.", "A shell's centre is the mean energy of the middle 80% of its filled states, over all its element's atoms, and its marks are the means around their 10% and 90% points. Its count includes its share of the bonds, so a formally empty shell has one too.", "What a shell has below the lowest energy that is counted, as in the 2s bands of N, O and F, is left out, so its count can be short.", "Energies are from the Fermi level, and states are counted down to −12 eV, or −17 for Ba 5p. A shell may have gaps between its marks, so its centre is a mean and needn't be a level. Weight in a distant band can pull a mark far out, and the centre too.", "Densities of states are of both spins, and are converged to about 5%, except beside narrow peaks and in dips. Those at the Fermi level are averaged over about 0.1 eV, so beside a steep edge they take in its tail.", "The rest of the states lies in shells that aren't named, such as most elements' outer s, or in no orbital, as between the atoms. Most metals' empty p shells aren't projected on, so their neighbours' counts and shares take in part of that weight.", "The empty d shell of Ba is projected on for the shares, and not for the counts.", "The d shell of Ba is wide enough to take in part of the neighbours' states, so its weight at the Fermi level can be too high.", "These states are calculated without spin–orbit coupling, which would split Au 5d and Ba 5p."], "values": {"filled_shells": {"Ba 5p": {"electrons_per_atom": 5.9, "centre_eV": -14.12, "lower_mark_eV": -14.4, "upper_mark_eV": -13.6}, "Pd 4d": {"electrons_per_atom": 9.7, "centre_eV": -2.85, "lower_mark_eV": -3.0, "upper_mark_eV": -2.7}, "Au 5d": {"electrons_per_atom": 9.9, "centre_eV": -4.49, "lower_mark_eV": -4.6, "upper_mark_eV": -4.4}, "O 2p": {"electrons_per_atom": 5.2, "centre_eV": -3.66, "lower_mark_eV": -4.0, "upper_mark_eV": -3.3}}, "states_at_the_fermi_level_per_eV_per_atom": 0.43, "mean_states_per_eV_per_atom_in_ranges_from_the_fermi_level": {"−1.5 to 0 eV": 0.3, "−0.3 to 0 eV": 0.55, "0 to 0.3 eV": 0.5, "0 to 1.5 eV": 0.9}, "shares_at_the_fermi_level_percent": {"Ba 5d": 63, "O 2p": 1, "Au 5d": 1, "Pd 4d": 1, "the rest": 34}, "states_at_the_fermi_level_per_eV_per_atom_of_its_element": {"Ba 5d": 0.48, "Pd 4d": 0.038, "Au 5d": 0.019, "O 2p": 0.042}}, "structure": {"cell": {"a": 4.562, "b": 19.781, "c": 13.884}, "sites": [["Ba", "4a", 0, 0.0088, 0], ["Ba", "4a", 0, 0.1577, 0.2585], ["Ba", "4a", 0, 0.1698, 0.6227], ["Ba", "4a", 0, 0.2085, 0.933], ["Ba", "4a", 0, 0.4749, 0.2339], ["Pd", "4a", 0, 0.3144, 0.2841], ["Au", "4a", 0, 0.3697, 0.5795], ["Au", "4a", 0, 0.3862, 0.9258], ["O", "4a", 0, 0.0436, 0.6559]], "relaxed_in": "r²SCAN", "starting_structure": "a calculated one from the Alexandria database"}, "ground_state": {"method": "r²SCAN", "program": "our DFT code", "energy_above_hull_meV_per_atom": 36, "magnetic_order": "none"}, "notes_on_the_results": {"notes": ["Within 1.5 eV of the Fermi level the density of states, per eV and atom and averaged over about 0.1 eV, is highest (1.44) at +1.35 eV. Unaveraged, it is under 0.002, as in a gap or a very light band, from about −1.58 to −1.03 eV."]}, "run_times": {"this_property": ["Our DFT code, r²SCAN single point with density of states, 2 runs (18 atoms, 192 k-points, 1,125-point k-mesh for the density of states): 4.8 to 5.6 min each on 16 vCPUs.", "Of these, the runs added for the analysis of the shells (methods run: r²SCAN) used 90 vCPU-minutes.", "Of these, the runs added for the analysis of the Fermi level (methods run: r²SCAN) used 76 vCPU-minutes.", "A calculation may also rest on runs that weren't added for it."]}}